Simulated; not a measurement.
{"formula": "Sr2Pt3Zn4Sn", "space_group": "P-4m2", "property": "optical response and colour of a metal", "method": {"name": "r²SCAN", "program": "dft", "known_error": "In our tests on 21 metals, its reflectance near 633 nm missed the measured one by 4 percentage points in the median, but by 19 to 28 in copper, TiN and AuAl₂, and in an earlier test by 38 in VN."}, "notes": ["The spectrum is that of independent particles, without local fields or spin–orbit coupling. The free electrons' damping isn't calculated, but taken as 0.1 eV. The transitions between bands are smeared by 0.1 eV, and their lifetimes, which would smooth peaks and dips, are left out.", "A reflectance is a flat surface's at normal incidence, and the colour is that of its mirror reflection in daylight. They and ε are means over polarisations. The film is free-standing and has that mean ε, and the sunlight is AM1.5G. The sphere is far smaller than the wavelength, and a value for a range is a mean over photon energy.", "The lowest plasmon is taken as the first energy at which ε₁ rises through zero with an ε₂ under 2, or under 5 if that zero is sharp. The strongest peak of energy loss can lie far higher. Over 8 eV ε₁ often grazes zero, so the plasmon can be many eV wide, and another zero could have counted. Its energy hasn't been tested against measurement."], "values": {"unscreened_plasma_energy_of_free_electrons_eV": 4.54, "least_unscreened_plasma_energy_over_polarisations_eV": 2.82, "polarisation_of_plasmon_and_onset": "across c", "lowest_plasmon_eV": 12.3, "interband_onset_eV": null, "reflectance_percent": {"450 nm": 56, "550 nm": 62, "633 nm": 61, "650 nm": 60}, "permittivity_at_633_nm": {"ε1": -6.5, "ε2": 20}, "interband_ε2": {"0.5 eV": 80, "0.75 eV": 37, "1 eV": 34, "1.25 eV": 22, "1.5 eV": 22, "2 eV": 19, "3 eV": 9.3, "5 eV": 4.7}, "plasmonic_quality_−ε1/ε2_at_633_nm": 0.33, "colour_CIELAB": {"L*": 82, "a*": -2, "b*": 5, "C*": 5}, "sunlight_absorbed_by_an_opaque_piece_percent": 36, "daylight_through_a_10_nm_film_percent": 26, "width_of_hyperbolic_range_eV": 0.0, "absorption_of_a_small_sphere_in_water_um2_per_um3": {"400 to 700 nm": 20, "700 to 1350 nm": 5.6}, "mean_interband_ε2_from_800_to_2500_nm": 35}, "structure": {"cell": {"a": 4.252, "c": 11.214}, "sites": [["Sr", "2g", 0, 0.5, 0.2602], ["Pt", "1a", 0, 0, 0], ["Pt", "2g", 0, 0.5, 0.6279], ["Zn", "1c", 0.5, 0.5, 0.5], ["Zn", "1d", 0, 0, 0.5], ["Zn", "2g", 0, 0.5, 0.8532], ["Sn", "1b", 0.5, 0.5, 0]], "relaxed_in": "r²SCAN", "starting_structure": "a calculated one from the Alexandria database"}, "ground_state": {"method": "r²SCAN", "program": "dft", "energy_above_hull_meV_per_atom": 59, "magnetic_order": "none"}, "notes_on_the_results": {"notes": ["The free electrons' plasma energy is 4.54 eV (5.2 across c and 2.8 along c). The plasmon is given for light polarised across c, where the crystal conducts best. That polarisation's ε₁ first rises through zero at 6.45 eV, but with an ε₂ of 2.9 that is too damped to count as a plasmon. With such a loss a zero counts only if its width is under a fifth of its energy, and this one's width is 2.54 eV. The lowest zero that is sharp, or has little loss, is the plasmon at 12.30 eV.", "For light polarised across c, the ε₂ of the transitions between bands is already over 1 at 0.3 eV, the lowest energy that is looked at, so no onset is given. A clear window, in which it stays under 1 just above the plasmon, is looked for only where the plasmon lies under 5 eV.", "At 633 nm, depending on the polarisation, it reflects 59% across c and 64% along c, a contrast of 5 points.", "The absorption of a small sphere of it in water has no strong, clear peak between 0.5 and 5 eV, but rises to 103 μm² per μm³ by 5 eV. The sphere's plasmon needs ε₁ near −3.5 and a small ε₂.", "From 0.31 eV to 0.98 eV, ε₁ is negative for one polarisation and positive for another, and that is the widest of several such stretches. But to count as hyperbolic it has to be larger in size than ε₂ in both, and no such range is 0.05 eV wide. Within that stretch it comes nearest at 0.80 eV, where ε is −52 + 33i across c and 21 + 51i along c."]}, "run_times": {"this_property": ["r²SCAN single point with independent-particle optics (10 atoms, 294 k-points, 147-point k-mesh for the optics, 155 bands, k·p interpolation between the k-points): 97 s on 4 vCPUs (AMD EPYC)."]}}